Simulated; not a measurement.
{"formula": "BaSrNi4V4O16", "space_group": "I-4c2", "property": "Bader charges", "method": {"name": "r²SCAN+U (U = 2.4 eV on Ni and 1 eV on V), with Bader's analysis of the density", "program": "our DFT code", "known_error": "In our tests on over 100 crystals, our DFT code's and VASP's mean charges of an element differed by 0.01 e in the median, and by about 0.3 e at most, in perchlorates, where our DFT code's match a calculation with all the electrons."}, "notes": ["Sites are numbered by element in the order of the structure's list, and are given only where an element's atoms differ by 0.05 e or more.", "A Bader charge is not an oxidation state: in a salt it's usually smaller, and in an alloy it also counts how the atoms share the space.", "Our own script averages the atoms' charges, and gives any maximum of the density on a bond between two like atoms of a non-metal or metalloid to those atoms.", "The remaining notes are on the crystal's structure and ground state.", "In our tests on oxides of divalent Mn or Ni, the gap in r²SCAN with a U was mostly too narrow, by up to 1.8 eV.", "r²SCAN+U can choose the wrong magnetic order, or give one to a crystal that really has none."], "values": {"mean_charges_e": {"Ba": 1.64, "Sr": 1.69, "Ni": 1.4, "V": 2.26, "O": -1.12}, "charges_of_unlike_sites_e": {"O1": -1.1, "O2": -1.09, "O3": -1.15, "O4": -1.15}, "mean_basin_volumes_Å3": {"Ba": 22.2, "Sr": 17.1, "Ni": 8.6, "V": 7.4, "O": 13.2}}, "structure": {"cell": {"a": 12.274, "c": 8.327}, "sites": [["Ba", "4b", 0, 0, 0], ["Sr", "4c", 0, 0.5, 0.25], ["Ni", "8e", 0.169, 0.169, 0.25], ["Ni", "8h", 0.168, 0.668, 0], ["V", "16i", 0.0798, 0.2524, 0.8744], ["O", "16i", 0.0023, 0.342, 0.472], ["O", "16i", 0.0029, 0.1645, 0.2748], ["O", "16i", 0.1592, 0.327, 0.7415], ["O", "16i", 0.1591, 0.1766, 0.0068]], "relaxed_in": "r²SCAN+U (U = 2.4 eV on Ni and 1 eV on V)", "starting_structure": "a calculated one from the Materials Project"}, "ground_state": {"method": "r²SCAN+U", "program": "our DFT code", "energy_above_hull_meV_per_atom": 0, "magnetic_order": "antiferromagnetic"}, "run_times": {"this_property": ["Our DFT code, r²SCAN+U single point with Bader charges (52 atoms, 81 k-points, spin-polarised): 5.2 min on 16 vCPUs (Intel Xeon)."]}}